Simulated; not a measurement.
{"formula": "CdC2O2N2H6I2", "space_group": "P-1", "property": "band gap under pressure", "method": {"name": "r²SCAN+rVV10, from cells of slightly less and more volume with the shape and atoms relaxed, at 0 K", "program": "dft", "known_error": "In our tests of r²SCAN on nine mostly stiff crystals without moments, the gap's dE/d ln V was on average 1.0 eV from the measured one and its dE/dP 7 meV per GPa, though a soft crystal's error per GPa can be many times that."}, "notes": ["Its molecules, chains or layers are only weakly bound to one another, so the modulus, and any slope per GPa, is rough.", "The slopes leave out spin–orbit coupling, which can change them.", "The remaining notes are on the crystal's structure and ground state.", "The gap in r²SCAN+rVV10 is typically 20 to 30% too narrow, by our tests."], "caution": "Some of these results are doubtful; see the notes after them.", "structure": {"cell": {"a": 4.169, "b": 7.424, "c": 8.236, "alpha": 115.99, "beta": 95.72, "gamma": 95.55}, "sites": [["Cd", "1a", 0, 0, 0], ["C", "2i", 0.1669, 0.8, 0.2707], ["O", "2i", 0.0273, 0.9349, 0.2556], ["N", "2i", 0.2216, 0.7854, 0.4244], ["H", "2i", 0.1427, 0.8819, 0.5408], ["H", "2i", 0.2556, 0.6856, 0.1536], ["H", "2i", 0.3272, 0.6688, 0.4252], ["I", "2i", 0.4227, 0.6902, 0.816]], "relaxed_in": "r²SCAN+rVV10", "starting_structure": "a calculated one from the Materials Project"}, "values": {"gap_slope_with_pressure_meV_per_GPa": -17.8, "gap_slope_with_log_volume_eV": 0.26, "least_direct_gap_slope_with_log_volume_eV": -1.57, "hydrostatic_bulk_modulus_GPa": 14.4}, "ground_state": {"method": "r²SCAN+rVV10", "program": "dft", "energy_above_hull_meV_per_atom": 87, "band_gap_eV": 3.42, "band_gap_with_spin_orbit_eV": 3.33, "magnetic_order": "none"}, "notes_on_the_results": {"notes": ["With 2% less and more volume (steps of 0.02 in ln V), and the shape and atoms relaxed, the pressure changes by +0.31 and −0.26 GPa, which is a bulk modulus of 14.4 GPa. Each 1% of volume changes a by 0.26%, b by 0.52% and c by 0.19%, and the angles too.", "The r²SCAN+rVV10 gap changes by −4 meV when squeezed and by +6 meV when stretched, so dE/d ln V is 0.26 eV and dE/dP is −17.8 meV per GPa.", "The least direct gap changes by +32 meV when squeezed and by −30 meV when stretched, so its dE/d ln V is −1.57 eV and its dE/dP is 108.6 meV per GPa.", "A slope of under 1 eV in the volume is within the method's error, so even its sign is unsure."]}, "run_times": {"this_property": ["r²SCAN+rVV10 relaxation in a fixed cell, 11 runs (15 atoms, 200 k-points): from 13 s (1 step) to 57 s (8 steps) on 16 vCPUs (AMD EPYC), summing to 5.2 min.", "r²SCAN+rVV10 single point with band energies, 3 runs (15 atoms, 48 k-points, bands at 83 k-points): 8 to 10 s each on 16 vCPUs (AMD EPYC), summing to 27 s.", "Together these used 90 vCPU-minutes."]}}